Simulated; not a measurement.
{"formula": "CaCu3Ru4O12", "space_group": "Im-3", "property": "phonon-limited electrical resistivity", "method": {"name": "An attempt at harmonic phonons and their coupling to each spin's electrons by linear response in PBEsol, without spin–orbit coupling", "program": "dft", "known_error": "It leaves out magnons and disorder of the spins, and in our tests it gave 0.24 to 0.79 times the measured resistivities of seven magnets that are ordered at 300 K, and Fe's current a polarisation of 21%, against 77% measured in a film (arXiv:2412.20531)."}, "notes": ["It's in PBEsol since we don't run r²SCAN's linear response on magnets.", "The remaining notes are on the crystal's structure and ground state.", "r²SCAN binds monovalent Cu in oxides too weakly against divalent Cu and the metal, by about 0.1 eV for each Cu atom in our test against measurement. So it makes Cu₂O unstable against CuO and Cu, though the real one is stable.", "Without a U, r²SCAN can turn an insulating oxide or halide with moments into a metal.", "r²SCAN can give a metal moments that are too large, or that the real one lacks, and can choose the wrong order."], "caution": "The crystal's structure or ground state is in some doubt; see the notes after the results.", "values": {"resistivity_300K_microohm_cm": null}, "structure": {"cell": {"a": 7.411}, "sites": [["Ca", "2a", 0, 0, 0], ["Cu", "6b", 0, 0.5, 0.5], ["Ru", "8c", 0.25, 0.25, 0.25], ["O", "24g", 0, 0.1724, 0.3082]], "relaxed_in": "r²SCAN", "starting_structure": "a measured one from the Crystallography Open Database"}, "ground_state": {"method": "r²SCAN", "program": "dft", "energy_above_hull_meV_per_atom": 5, "magnetic_order": "ferrimagnetic"}, "notes_on_the_results": {"notes": ["No value is given. PBEsol loses its moments, so the response would be of another state than the ground state's. Either state may be the real one.", "The remaining notes are on the crystal's structure and ground state.", "The ground state leaves out spin–orbit coupling, which is strong on Ru, and can change or remove the moments, and with them the order and any gap."]}, "run_times": {"this_property": ["PBEsol single point, 2 runs (20 atoms): 12 s (4×4×4 k-mesh, spin-polarised) and 18 s (8×8×8 k-mesh) on 4 vCPUs (AMD EPYC).", "PBEsol single point (20 atoms, 8×8×8 k-mesh, spin-polarised): 10 s on 16 vCPUs (AMD EPYC).", "PBEsol relaxation (20 atoms, 6×6×6 k-mesh, spin-polarised, 6 steps): 17 s on 16 vCPUs (AMD EPYC).", "Together these used 9.2 vCPU-minutes."]}}